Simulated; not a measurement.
{"formula": "Sc3CSe", "space_group": "P2_1/m", "property": "plasma frequency and Fermi velocity", "method": {"name": "r²SCAN", "program": "The DFT code and BoltzTraP2 26.3.1", "known_error": "In our tests on 28 metals, its plasma frequencies missed the measured ones by 13% in the median and were mostly too high, most of all in the magnets Fe and FeSn, at 1.7 and 2.6 times the measured."}, "notes": ["BoltzTraP2 interpolated the bands from 428 irreducible k-points. The sums over the Fermi surface are at 300 K, without spin–orbit coupling. The plasma frequency is Drude's, unscreened. All electrons are taken to have one mean free path λ, which isn't calculated. Correlations that make electrons heavier are left out.", "These are the figures of the magnetic order that is given, and can change much with that order.", "The remaining notes are on the crystal's structure and ground state.", "r²SCAN can give a metal moments that are too large, or that the real one lacks, and can choose the wrong order."], "caution": "The crystal's structure or ground state is in some doubt; see the notes after the results.", "values": {"plasma_frequency_eV": 1.51, "rms_fermi_velocity_1e5_m_per_s": 1.93, "resistivity_times_mean_free_path_1e-16_ohm_m2": 44.1, "lowest_plasma_frequency_eV": 1.23, "highest_plasma_frequency_eV": 1.81, "resistivity_times_mean_free_path_along_best_axis_1e-16_ohm_m2": 30.2, "resistivity_times_mean_free_path_along_worst_axis_1e-16_ohm_m2": 65.5}, "structure": {"cell": {"a": 6.474, "b": 3.446, "c": 8.589, "beta": 107.33}, "sites": [["Sc", "2e", 0.0666, 0.25, 0.3732], ["Sc", "2e", 0.2323, 0.25, 0.9253], ["Sc", "2e", 0.5823, 0.25, 0.3194], ["C", "2e", 0.1856, 0.25, 0.6488], ["Se", "2e", 0.7746, 0.25, 0.8222]], "relaxed_in": "r²SCAN", "starting_structure": "a calculated one from the Alexandria database"}, "ground_state": {"method": "r²SCAN", "program": "dft", "energy_above_hull_meV_per_atom": 74, "magnetic_order": "antiferromagnetic"}, "notes_on_the_results": {"notes": ["The plasma frequency is 1.81 eV along b, 1.42 at 8° from a and 1.23 at 8° from the normal to the ab plane, with a root mean square of 1.51. On their own k-mesh, these sums have 0.43 states per eV and atom at the Fermi level.", "The resistivity times λ is 30.2 × 10⁻¹⁶ Ω m² along b, 50.9 at 12° from a and 65.5 at 12° from the normal to the ab plane, with a harmonic mean of 44.1.", "The remaining notes are on the crystal's structure and ground state.", "Another structure of this formula, one built by analogy with a form of Ti₃CSe, in space group Cmcm, lies 59 meV per atom below the crystal."]}, "run_times": {"this_property": ["r²SCAN single point with band energies, 5 runs (20 atoms, 240 k-points, spin-polarised): from 53 s (bands at 65 k-points) to 3.1 min (bands at 320 k-points) on 16 vCPUs, summing to 8.6 min.", "BoltzTraP2, band interpolation and Boltzmann transport, 3 runs (20 atoms, 16 bands): from 3 s (65 irreducible k-points) to 4 s (428 irreducible k-points) on 4 vCPUs (Intel Xeon), summing to 10 s.", "Together these used 2.3 vCPU-hours."]}}